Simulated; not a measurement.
{"formula": "Rb6Au2OBr2", "space_group": "C2/m", "property": "relaxed structure and formation energy", "method": {"name": "r²SCAN+rVV10", "program": "our DFT code"}, "notes": ["A learned potential took the relaxation's first steps, and DFT finished it. No distortion of lower symmetry was looked for, except any that an order of spins or orbitals brings, so the crystal may be unstable against one.", "The values with spin–orbit coupling rest on a further run, with no atom moved. All the others leave it out. In our tests on six compounds, our DFT code and VASP differed by 0.01 eV per atom on average in the coupling's effect on the formation energy.", "The hull is built from a list of measured and predicted phases of these elements, in the same method. Most of those were relaxed by a learned potential and then loosely by DFT, which in a few left the potential's cell as it was.", "In our tests the cohesive energies of 22 transition metals missed by 0.4 eV per atom on average, and a compound carries its elements' errors in proportion.", "A label such as Rb1 counts that element's sites, in the structure's order.", "The formation energy is relative to bcc Rb, fcc Au, O₂ molecules and solid Br₂.", "Our list of phases has no other structure of this formula, so none was compared.", "In our tests on compounds of Rh, Ir, Pd, Pt or Au with oxygen or a halogen, the gap in r²SCAN+rVV10 was typically 30 to 50% narrower than HSE06's, which may itself be too wide."], "values": {"formation_energy_eV_per_atom": -1.051, "energy_above_hull_meV_per_atom": 83, "cohesive_energy_eV_per_atom": 2.73, "band_gap_eV": 1.52, "gap_is_direct": false, "least_direct_gap_eV": 1.55, "density_g_per_cm3": 4.14, "volume_Å3_per_atom": 39.43, "magnetic_order": "none", "formation_energy_with_spin_orbit_eV_per_atom": -1.025, "band_gap_with_spin_orbit_eV": 1.49, "least_direct_gap_with_spin_orbit_eV": 1.51, "dimensions_of_bonding": 3, "is_polar": false, "nearest_neighbours_Å": {"Rb–O": 2.71, "Rb–Br": 3.33, "Rb–Au": 3.43}, "neighbours": {"Rb1": "1 O at 2.71 Å, 2 Br at 3.37 Å and 2 Au at 3.45 Å [RbOBr₂, with angles of 78 and 101°]", "Rb2": "1 O at 2.81 Å, 2 Br at 3.33 and 3.42 Å and 2 Au at 3.43 and 3.54 Å [RbOBr₂, with angles of 93 and 98°]", "Au": "6 Rb (2 at 3.43, 2 at 3.45 and 2 at 3.54 Å) [octahedron, angles 69 to 102°]", "O": "6 Rb (2 at 2.71 and 4 at 2.81 Å) [ORb₆ octahedron]", "Br": "6 Rb (2 at 3.33, 2 at 3.37 and 2 at 3.42 Å) [BrRb₆ octahedron, angles 71 to 106°]"}, "shortest_distances_of_other_pairs_Å": {"Rb–Rb": 3.88}, "lowest_mixture_of_other_formulas": [{"formula": "RbAu", "space_group": "Cmcm", "share_of_atoms": 0.364, "formation_energy_eV_per_atom": -0.26, "structure_is_from": "Alexandria"}, {"formula": "Rb6OBr4", "space_group": "R-3c", "share_of_atoms": 0.333, "formation_energy_eV_per_atom": -1.77, "structure_is_from": "the Materials Project"}, {"formula": "Rb3OBr", "space_group": "Pnma", "share_of_atoms": 0.303, "formation_energy_eV_per_atom": -1.483, "structure_is_by_analogy": true}], "energy_above_that_mixture_meV_per_atom": 83}, "structure": {"cell": {"a": 8.4, "b": 13.559, "c": 8.096, "beta": 109.83}, "sites": [["Rb", "4i", 0.1867, 0, 0.2845], ["Rb", "8j", 0.2088, 0.1463, 0.7099], ["Au", "4g", 0, 0.1897, 0], ["O", "2c", 0, 0, 0.5], ["Br", "4h", 0, 0.3439, 0.5]], "relaxed_in": "r²SCAN+rVV10", "before_relaxation": {"source": "a calculated one from the Alexandria database", "space_group": "C2/m", "cell": {"a": 8.613, "b": 13.969, "c": 8.438, "beta": 109.3}, "sites": [["Rb", "4i", 0.1876, 0, 0.2941], ["Rb", "8j", 0.2049, 0.1489, 0.7057], ["Au", "4g", 0, 0.1834, 0], ["O", "2c", 0, 0, 0.5], ["Br", "4h", 0, 0.3442, 0.5]]}}, "notes_on_the_results": {"notes": ["The RbAu in the mixture lies 20 meV per atom below a measured form, which is in space group Pm-3m (COD 1517938).", "No moments survive from a start with parallel spins.", "The band gap is indirect, from the zone-boundary point k = (0.5, 0.5, −0.5) to a point near k = (0.24, 1, 0.05). The least direct gap lies at a point near k = (0.24, 1, 0.05). Here k is in the reciprocal axes of the conventional cell."], "on_the_method": {"known_error": "On compounds with a large volume per atom in our tests, it missed measured formation enthalpies by 0.06 eV per atom and volumes by 1.7% on average. Its competing phases and elements may have used any of our builds. Put on one zero, their energies agreed within 0.13 meV per atom in nine of ten, but about one magnetic run in fifty ended in another state."}}, "run_times": {"relaxation_and_ground_state": ["The learned potential PET-MAD, first guess at the structure, which DFT may not use (11 atoms): 10 s on 4 vCPUs (AMD EPYC).", "Our DFT code, r²SCAN+rVV10 single point, 2 runs (11 atoms): 4 s (16 k-points) and 10 s (3×3×3 k-mesh, spin-polarised) on 4 vCPUs (AMD EPYC).", "Our DFT code, r²SCAN+rVV10 relaxation, 2 runs (11 atoms): 10 s (3×3×3 k-mesh, 5 steps) and 11 s (100 k-points, 2 steps) on 16 vCPUs (Intel Xeon).", "Our DFT code, r²SCAN+rVV10 single point with band energies, 2 runs (11 atoms, 3×3×3 k-mesh): 17 s (bands at 60 k-points) and 19 s (bands at 80 k-points) on 16 vCPUs (Intel Xeon).", "Our DFT code, r²SCAN+rVV10+SOC single point with band energies (11 atoms, 16 k-points, bands at 10 k-points): 12 s on 16 vCPUs (Intel Xeon).", "Together these used 20 vCPU-minutes."]}}